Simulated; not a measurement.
{"formula": "V4Mn5Si", "space_group": "P4/mmm", "property": "optical response and colour of a metal", "method": {"name": "r²SCAN", "program": "dft", "known_error": "In our tests on 21 metals, its reflectance near 633 nm missed the measured one by 4 percentage points in the median, but by 19 to 28 in copper, TiN and AuAl₂, and in an earlier test by 38 in VN."}, "notes": ["The spectrum is that of independent particles, without local fields or spin–orbit coupling. The free electrons' damping isn't calculated, but taken as 0.1 eV. The transitions between bands are smeared by 0.1 eV, and their lifetimes, which would smooth peaks and dips, are left out.", "A reflectance is a flat surface's at normal incidence, and the colour is that of its mirror reflection in daylight. They and ε are means over polarisations. The film is free-standing and has that mean ε, and the sunlight is AM1.5G. The sphere is far smaller than the wavelength, and a value for a range is a mean over photon energy. The dip is the lowest clear local minimum from 390 to 750 nm, and its place is only rough.", "These are the figures of the magnetic order that is given, and can change much with that order. The plasma energy and colour can be far off if the moments are false.", "The lowest plasmon is taken as the first energy at which ε₁ rises through zero with an ε₂ under 2, or under 5 if that zero is sharp. The strongest peak of energy loss can lie far higher. Over 8 eV ε₁ often grazes zero, so the plasmon can be many eV wide, and another zero could have counted. Its energy hasn't been tested against measurement.", "The remaining notes are on the crystal's structure and ground state.", "r²SCAN can give a metal moments that are too large, or that the real one lacks, and can choose the wrong order.", "r²SCAN's large moments on V made several metals' volumes over 5% too large in our tests."], "values": {"unscreened_plasma_energy_of_free_electrons_eV": 3.92, "least_unscreened_plasma_energy_over_polarisations_eV": 2.24, "polarisation_of_plasmon_and_onset": "across c", "lowest_plasmon_eV": 16.42, "interband_onset_eV": null, "reflectance_percent": {"450 nm": 48, "550 nm": 48, "633 nm": 51, "650 nm": 51}, "permittivity_at_633_nm": {"ε1": 5.3, "ε2": 21}, "dip_in_reflectance": {"wavelength_nm": 480, "reflectance_percent": 47}, "interband_ε2": {"0.5 eV": 49, "0.75 eV": 30, "1 eV": 27, "1.25 eV": 26, "1.5 eV": 23, "2 eV": 20, "3 eV": 22, "5 eV": 10}, "colour_CIELAB": {"L*": 75, "a*": 2, "b*": 0, "C*": 2}, "sunlight_absorbed_by_an_opaque_piece_percent": 46, "daylight_through_a_10_nm_film_percent": 24, "width_of_hyperbolic_range_eV": 0.0, "absorption_of_a_small_sphere_in_water_um2_per_um3": {"400 to 700 nm": 10, "700 to 1350 nm": 5.3}, "mean_interband_ε2_from_800_to_2500_nm": 29}, "structure": {"cell": {"a": 3.032, "c": 14.235}, "sites": [["V", "2g", 0, 0, 0.1043], ["V", "2g", 0, 0, 0.3122], ["Mn", "1c", 0.5, 0.5, 0], ["Mn", "2h", 0.5, 0.5, 0.2056], ["Mn", "2h", 0.5, 0.5, 0.4085], ["Si", "1b", 0, 0, 0.5]], "relaxed_in": "r²SCAN", "starting_structure": "a calculated one from the Alexandria database"}, "ground_state": {"method": "r²SCAN", "program": "dft", "energy_above_hull_meV_per_atom": 58, "magnetic_order": "ferrimagnetic"}, "notes_on_the_results": {"notes": ["The free electrons' plasma energy is 3.92 eV (4.5 across c and 2.2 along c). The plasmon is given for light polarised across c, where the crystal conducts best. That polarisation's ε₁ first rises through zero at 0.99 eV, but with an ε₂ of 23 that is too damped to count as a plasmon. The lowest zero that is sharp, or has little loss, is the plasmon at 16.42 eV.", "Up to 8 eV, the mean ε₂ of the transitions between bands has local peaks of 23 at 3.2 eV and 5.4 at 7.3 eV. For light polarised across c, the ε₂ of the transitions between bands is already over 1 at 0.3 eV, the lowest energy that is looked at, so no onset is given. A clear window, in which it stays under 1 just above the plasmon, is looked for only where the plasmon lies under 5 eV.", "The absorption of a small sphere of it in water has no strong, clear peak between 0.5 and 5 eV, but rises to 50 μm² per μm³ by 5 eV. The sphere's plasmon needs ε₁ near −3.5 and a small ε₂.", "From 0.3 eV, the lowest energy that is looked at, to 0.98 eV, ε₁ is negative for one polarisation and positive for another, and that is the widest of several such stretches. But to count as hyperbolic it has to be larger in size than ε₂ in both, and no such range is 0.05 eV wide. Within that stretch it comes nearest at 0.72 eV, where ε is −27 + 29i across c and 20 + 45i along c."]}, "run_times": {"this_property": ["r²SCAN single point with independent-particle optics (10 atoms, 676 k-points, 338-point k-mesh for the optics, 158 bands, k·p interpolation between the k-points, spin-polarised): 3.8 min on 4 vCPUs (AMD EPYC)."]}}